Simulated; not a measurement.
{"formula": "ScAg2Al", "space_group": "P6_3/mmc", "property": "optical response and colour of a metal", "method": {"name": "r²SCAN", "program": "dft", "known_error": "In our tests on 21 metals, its reflectance near 633 nm missed the measured one by 4 percentage points in the median, but by 19 to 28 in copper, TiN and AuAl₂, and in an earlier test by 38 in VN."}, "notes": ["The spectrum is that of independent particles, without local fields or spin–orbit coupling. The free electrons' damping isn't calculated, but taken as 0.1 eV. The transitions between bands are smeared by 0.1 eV, and their lifetimes, which would smooth peaks and dips, are left out.", "A reflectance is a flat surface's at normal incidence, and the colour is that of its mirror reflection in daylight. They and ε are means over polarisations. The film is free-standing and has that mean ε, and the sunlight is AM1.5G. The sphere is far smaller than the wavelength, and a value for a range is a mean over photon energy.", "r²SCAN puts the filled d bands of Ag too high, so any transitions from them begin too low, in a true metal by some tenths of an eV.", "The lowest plasmon is taken as the first energy at which ε₁ rises through zero with an ε₂ under 2, or under 5 if that zero is sharp. The strongest peak of energy loss can lie far higher. Over 8 eV ε₁ often grazes zero, so the plasmon can be many eV wide, and another zero could have counted. Its energy hasn't been tested against measurement."], "structure": {"cell": {"a": 4.465, "c": 8.6}, "sites": [["Sc", "2c", "1/3", "2/3", 0.25], ["Ag", "4f", "1/3", "2/3", 0.5858], ["Al", "2a", 0, 0, 0]], "relaxed_in": "r²SCAN", "starting_structure": "a calculated one from the Open Quantum Materials Database"}, "values": {"unscreened_plasma_energy_of_free_electrons_eV": 4.32, "least_unscreened_plasma_energy_over_polarisations_eV": 3.29, "polarisation_of_plasmon_and_onset": "across c", "lowest_plasmon_eV": 11.97, "interband_onset_eV": null, "reflectance_percent": {"450 nm": 49, "550 nm": 51, "633 nm": 51, "650 nm": 50}, "permittivity_at_633_nm": {"ε1": 2.2, "ε2": 19}, "interband_ε2": {"0.5 eV": 58, "0.75 eV": 35, "1 eV": 22, "1.25 eV": 17, "1.5 eV": 12, "2 eV": 19, "3 eV": 10, "5 eV": 8.2}, "colour_CIELAB": {"L*": 77, "a*": 0, "b*": 2, "C*": 2}, "sunlight_absorbed_by_an_opaque_piece_percent": 44, "daylight_through_a_10_nm_film_percent": 27, "width_of_hyperbolic_range_eV": 0.0, "absorption_of_a_small_sphere_in_water_um2_per_um3": {"400 to 700 nm": 18, "700 to 1350 nm": 8.1}, "mean_interband_ε2_from_800_to_2500_nm": 28}, "ground_state": {"method": "r²SCAN", "program": "dft", "energy_above_hull_meV_per_atom": 58, "magnetic_order": "none"}, "notes_on_the_results": {"notes": ["The free electrons' plasma energy is 4.32 eV (4.7 across c and 3.3 along c). The plasmon is given for light polarised across c, where the crystal conducts best. That polarisation's ε₁ first rises through zero at 1.53 eV, but with an ε₂ of 8.9 that is too damped to count as a plasmon. The lowest zero that is sharp, or has little loss, is the plasmon at 11.97 eV.", "Up to 8 eV, the mean ε₂ of the transitions between bands has local peaks of 63 at 0.6 eV and 19 at 2.0 eV. For light polarised across c, the ε₂ of the transitions between bands is already over 1 at 0.3 eV, the lowest energy that is looked at, so no onset is given. A clear window, in which it stays under 1 just above the plasmon, is looked for only where the plasmon lies under 5 eV.", "Between 0.5 and 5 eV, a small sphere of it in water absorbs with its most prominent peak at 3.96 eV, where its cross-section for each volume is 52 μm² per μm³ and ε is −1.6 + 4.6i for the polarisation that absorbs most. The sphere's plasmon needs ε₁ near −3.5 and a small ε₂.", "From 2.39 eV to 3.43 eV, ε₁ is negative for one polarisation and positive for another, and that is the widest of several such stretches. But to count as hyperbolic it has to be larger in size than ε₂ in both, and no such range is 0.05 eV wide. Within that stretch it comes nearest at 3.08 eV, where ε is 2.8 + 11i across c and −4.6 + 9.3i along c.", "The remaining notes are on the crystal's structure and ground state.", "The crystal lies 58 meV per atom above another structure of this formula, a measured one (COD 1509642) in space group Fm-3m."]}, "run_times": {"this_property": ["r²SCAN single point with independent-particle optics (8 atoms, 500 k-points, 108 bands, k·p interpolation between the k-points): 83 s on 4 vCPUs (Intel Xeon)."]}}